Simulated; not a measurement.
{"formula": "BaPt2Au", "space_group": "R-3m", "property": "Bader charges", "method": {"name": "r²SCAN, with Bader's analysis of the density", "program": "our DFT code", "known_error": "In our tests on over 100 crystals, our DFT code's and VASP's mean charges of an element differed by 0.01 e in the median, and by about 0.3 e at most, in perchlorates, where our DFT code's match a calculation with all the electrons."}, "notes": ["A Bader charge is not an oxidation state: in a salt it's usually smaller, and in an alloy it also counts how the atoms share the space.", "Our own script averages the atoms' charges, and gives any maximum of the density on a bond between two like atoms of a non-metal or metalloid to those atoms.", "Electrons between the atoms, as in an electride, count as an atom's unless the density has a maximum there.", "The values leave out spin–orbit coupling."], "structure": {"cell": {"a": 4.664, "c": 16.206}, "sites": [["Ba", "3a", 0, 0, 0], ["Pt", "6c", 0, 0, 0.1818], ["Au", "3b", 0, 0, 0.5]], "relaxed_in": "r²SCAN", "starting_structure": "a calculated one from the Alexandria database"}, "values": {"mean_charges_e": {"Ba": 1.39, "Pt": -0.53, "Au": -0.33}, "mean_basin_volumes_Å3": {"Ba": 28.5, "Pt": 24.1, "Au": 25.1}}, "ground_state": {"method": "r²SCAN", "program": "our DFT code", "energy_above_hull_meV_per_atom": 71, "magnetic_order": "none"}, "run_times": {"this_property": ["Our DFT code, r²SCAN single point with Bader charges (4 atoms, 1,960 k-points): 29 s on 4 vCPUs (Intel Xeon)."]}}